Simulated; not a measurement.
{"series": "A free film of HfO2 with faces that come from the fluorite cube's {100}, 7 layers of cations thick, at its crystal's own lattice, bare", "what_changes": "the phase and its face", "about": "These values are gathered from the members' own records, and the series may have further members that aren't given here. A pair of members is compared in the methods that have both. The methods disagree on it if two put it in opposite orders, each by more than any stated margin, and it's otherwise too close to tell if one is within that margin. Signs are counted likewise. A percentage is null where the mean size is within the margin. Agreement between methods doesn't show that they're right.", "quantities": [{"quantity": "the mean surface energy of its two faces, in J/m²", "methods_and_checks": ["Single points, in VASP unless another code is named, on r²SCAN+rVV10 structures that the learned potential PET-MAD searched, at 0 K with static nuclei. One-shot HSE06 is HSE06's energy and levels on r²SCAN+rVV10's orbitals, without self-consistency. r²SCAN+rVV10's bare surface energies, as means over Wulff shapes, against 17 measured on oxides, nearly all by calorimetry on powders: 28% off on average (our mark is 25%), and 7 are too large in size; the changes between them are 79% off (mark 50%), and 37 of 49 go the right way. This missed our marks. The measurements disagree too: monoclinic ZrO2 has 3.45 J/m² by its heat of solution (Radha et al., 2009), and 1.93 by that of adsorbing water (Drazin and Castro, 2015). r²SCAN+rVV10's shifts of the outer atoms, against 18 from diffraction on TiO2, Al2O3, MgO and ZnO: 64% off on average (our mark is 40%), and 12 are too large in size; 16 of 18 have the right sign. This missed our marks. A search with twice the effort, from another seed, found a lower form, by over 0.02 J/m², in 0 of 40 bare films that keep their phase. The largest gain was 0.00 J/m², or 0% of their mean surface energy. The records give the forms so found, but a film with no such start may have missed as much."], "members": [{"member": "antipolar orthorhombic (Pbca), (100)", "note": "Its cut leaves two unlike faces.", "r²SCAN+rVV10": 2.437, "r²SCAN": 2.14, "PBEsol": 2.021, "LDA": 2.313, "one-shot HSE06": 1.965, "HSE06": 1.958}, {"member": "monoclinic (P2₁/c), (001)", "r²SCAN+rVV10": 2.038, "r²SCAN": 1.771, "PBEsol": 1.702, "LDA": 1.992, "one-shot HSE06": 1.62, "HSE06": 1.616, "PBEsol in Quantum ESPRESSO": 1.693}, {"member": "monoclinic (P2₁/c), (010)", "r²SCAN+rVV10": 1.825, "r²SCAN": 1.594, "PBEsol": 1.505, "LDA": 1.758, "one-shot HSE06": 1.467, "HSE06": 1.465}, {"member": "monoclinic (P2₁/c), (100)", "note": "Its cut leaves two unlike faces.", "r²SCAN+rVV10": 2.429, "r²SCAN": 2.184, "PBEsol": 2.038, "LDA": 2.292, "one-shot HSE06": 2.044, "HSE06": 2.038}, {"member": "polar orthorhombic (Pca2₁), (001)", "note": "It has left its phase, as it was cut, and its middle fits the monoclinic (P2₁/c) crystal."}, {"member": "polar orthorhombic (Pca2₁), (010)", "note": "Its cut leaves two unlike faces.", "r²SCAN+rVV10": 2.378, "r²SCAN": 2.092, "PBEsol": 1.973, "LDA": 2.259, "one-shot HSE06": 1.927, "HSE06": 1.921}, {"member": "polar orthorhombic (Pca2₁), (100)", "r²SCAN+rVV10": 1.989, "r²SCAN": 1.704, "PBEsol": 1.634, "LDA": 1.913, "one-shot HSE06": 1.534, "HSE06": 1.528}, {"member": "tetragonal (P4₂/nmc), (001)", "r²SCAN+rVV10": 1.775, "r²SCAN": 1.486, "PBEsol": 1.443, "LDA": 1.748, "one-shot HSE06": 1.335, "HSE06": 1.332}, {"member": "tetragonal (P4₂/nmc), (110)", "note": "It keeps its phase only while its symmetry is held.", "r²SCAN+rVV10": 2.222, "r²SCAN": 1.933, "PBEsol": 1.863, "LDA": 2.201, "one-shot HSE06": 1.801, "HSE06": 1.798}], "agreement": {"margin": 0.02, "all methods": {"on_each_member's_sign": {"agree": 8, "disagree": 0}, "on_each_pair's_order": {"agree": 26, "disagree": 1, "too_close_to_tell": 1}}, "r²SCAN against r²SCAN+rVV10": {"on_each_member's_sign": {"agree": 8, "disagree": 0}, "on_each_pair's_order": {"agree": 27, "disagree": 0, "too_close_to_tell": 1}, "mean_difference": -0.274, "mean_absolute_difference_as_percent_of_the_mean_size": 12.8, "mean_absolute_difference_in_changes_between_members_as_percent_of_their_mean_size": 8.3}, "PBEsol against r²SCAN+rVV10": {"on_each_member's_sign": {"agree": 8, "disagree": 0}, "on_each_pair's_order": {"agree": 27, "disagree": 0, "too_close_to_tell": 1}, "mean_difference": -0.364, "mean_absolute_difference_as_percent_of_the_mean_size": 17.0, "mean_absolute_difference_in_changes_between_members_as_percent_of_their_mean_size": 13.4}, "LDA against r²SCAN+rVV10": {"on_each_member's_sign": {"agree": 8, "disagree": 0}, "on_each_pair's_order": {"agree": 26, "disagree": 0, "too_close_to_tell": 2}, "mean_difference": -0.0771, "mean_absolute_difference_as_percent_of_the_mean_size": 3.6, "mean_absolute_difference_in_changes_between_members_as_percent_of_their_mean_size": 16.9}, "one-shot HSE06 against r²SCAN+rVV10": {"on_each_member's_sign": {"agree": 8, "disagree": 0}, "on_each_pair's_order": {"agree": 27, "disagree": 0, "too_close_to_tell": 1}, "mean_difference": -0.425, "mean_absolute_difference_as_percent_of_the_mean_size": 19.9, "mean_absolute_difference_in_changes_between_members_as_percent_of_their_mean_size": 14.1}, "HSE06 against r²SCAN+rVV10": {"on_each_member's_sign": {"agree": 8, "disagree": 0}, "on_each_pair's_order": {"agree": 27, "disagree": 0, "too_close_to_tell": 1}, "mean_difference": -0.43, "mean_absolute_difference_as_percent_of_the_mean_size": 20.1, "mean_absolute_difference_in_changes_between_members_as_percent_of_their_mean_size": 14.5}}}, {"quantity": "the film's energy over the compound's usual crystal, in meV per cation", "methods_and_checks": ["Single points, in VASP unless another code is named, on r²SCAN+rVV10 structures that the learned potential PET-MAD searched, at 0 K with static nuclei. One-shot HSE06 is HSE06's energy and levels on r²SCAN+rVV10's orbitals, without self-consistency. r²SCAN+rVV10's bare surface energies, as means over Wulff shapes, against 17 measured on oxides, nearly all by calorimetry on powders: 28% off on average (our mark is 25%), and 7 are too large in size; the changes between them are 79% off (mark 50%), and 37 of 49 go the right way. This missed our marks. The measurements disagree too: monoclinic ZrO2 has 3.45 J/m² by its heat of solution (Radha et al., 2009), and 1.93 by that of adsorbing water (Drazin and Castro, 2015). r²SCAN+rVV10's shifts of the outer atoms, against 18 from diffraction on TiO2, Al2O3, MgO and ZnO: 64% off on average (our mark is 40%), and 12 are too large in size; 16 of 18 have the right sign. This missed our marks. A search with twice the effort, from another seed, found a lower form, by over 0.02 J/m², in 0 of 40 bare films that keep their phase. The largest gain was 0.00 J/m², or 0% of their mean surface energy. The records give the forms so found, but a film with no such start may have missed as much."], "members": [{"member": "antipolar orthorhombic (Pbca), (100)", "note": "Its cut leaves two unlike faces.", "r²SCAN+rVV10": 595.4, "r²SCAN": 545.8, "PBEsol": 516.2, "LDA": 571.2, "one-shot HSE06": 517.7, "HSE06": 516.8}, {"member": "monoclinic (P2₁/c), (001)", "r²SCAN+rVV10": 479.1, "r²SCAN": 416.3, "PBEsol": 400.2, "LDA": 468.2, "one-shot HSE06": 380.9, "HSE06": 379.8}, {"member": "monoclinic (P2₁/c), (010)", "r²SCAN+rVV10": 428.7, "r²SCAN": 374.4, "PBEsol": 353.6, "LDA": 412.9, "one-shot HSE06": 344.6, "HSE06": 344.2}, {"member": "monoclinic (P2₁/c), (100)", "note": "Its cut leaves two unlike faces.", "r²SCAN+rVV10": 589.1, "r²SCAN": 529.8, "PBEsol": 494.5, "LDA": 556.1, "one-shot HSE06": 495.7, "HSE06": 494.5}, {"member": "polar orthorhombic (Pca2₁), (001)", "note": "It has left its phase, as it was cut, and its middle fits the monoclinic (P2₁/c) crystal.", "r²SCAN+rVV10": 481.8, "r²SCAN": 421.8, "PBEsol": 402.9, "LDA": 465.1, "one-shot HSE06": 387.2, "HSE06": 386.2}, {"member": "polar orthorhombic (Pca2₁), (010)", "note": "Its cut leaves two unlike faces.", "r²SCAN+rVV10": 602.9, "r²SCAN": 552.7, "PBEsol": 523.0, "LDA": 578.7, "one-shot HSE06": 524.1, "HSE06": 523.2}, {"member": "polar orthorhombic (Pca2₁), (100)", "r²SCAN+rVV10": 492.9, "r²SCAN": 445.6, "PBEsol": 428.2, "LDA": 479.6, "one-shot HSE06": 417.5, "HSE06": 416.6}, {"member": "tetragonal (P4₂/nmc), (001)", "r²SCAN+rVV10": 530.1, "r²SCAN": 484.3, "PBEsol": 462.0, "LDA": 510.8, "one-shot HSE06": 458.2, "HSE06": 456.6}, {"member": "tetragonal (P4₂/nmc), (110)", "note": "It keeps its phase only while its symmetry is held.", "r²SCAN+rVV10": 643.0, "r²SCAN": 595.8, "PBEsol": 566.8, "LDA": 624.9, "one-shot HSE06": 573.0, "HSE06": 571.5}], "agreement": {"margin": 3.0, "all methods": {"on_each_member's_sign": {"agree": 9, "disagree": 0}, "on_each_pair's_order": {"agree": 35, "disagree": 1}}, "r²SCAN against r²SCAN+rVV10": {"on_each_member's_sign": {"agree": 9, "disagree": 0}, "on_each_pair's_order": {"agree": 35, "disagree": 0, "too_close_to_tell": 1}, "mean_difference": -52.9, "mean_absolute_difference_as_percent_of_the_mean_size": 9.8, "mean_absolute_difference_in_changes_between_members_as_percent_of_their_mean_size": 8.7}, "PBEsol against r²SCAN+rVV10": {"on_each_member's_sign": {"agree": 9, "disagree": 0}, "on_each_pair's_order": {"agree": 35, "disagree": 0, "too_close_to_tell": 1}, "mean_difference": -77.3, "mean_absolute_difference_as_percent_of_the_mean_size": 14.4, "mean_absolute_difference_in_changes_between_members_as_percent_of_their_mean_size": 10.7}, "LDA against r²SCAN+rVV10": {"on_each_member's_sign": {"agree": 9, "disagree": 0}, "on_each_pair's_order": {"agree": 35, "disagree": 0, "too_close_to_tell": 1}, "mean_difference": -19.5, "mean_absolute_difference_as_percent_of_the_mean_size": 3.6, "mean_absolute_difference_in_changes_between_members_as_percent_of_their_mean_size": 9.1}, "one-shot HSE06 against r²SCAN+rVV10": {"on_each_member's_sign": {"agree": 9, "disagree": 0}, "on_each_pair's_order": {"agree": 35, "disagree": 0, "too_close_to_tell": 1}, "mean_difference": -82.7, "mean_absolute_difference_as_percent_of_the_mean_size": 15.4, "mean_absolute_difference_in_changes_between_members_as_percent_of_their_mean_size": 14.4}, "HSE06 against r²SCAN+rVV10": {"on_each_member's_sign": {"agree": 9, "disagree": 0}, "on_each_pair's_order": {"agree": 35, "disagree": 0, "too_close_to_tell": 1}, "mean_difference": -83.7, "mean_absolute_difference_as_percent_of_the_mean_size": 15.6, "mean_absolute_difference_in_changes_between_members_as_percent_of_their_mean_size": 14.2}}}, {"quantity": "the film's gap, in eV", "methods_and_checks": ["Single points, in VASP unless another code is named, on r²SCAN+rVV10 structures that the learned potential PET-MAD searched, at 0 K with static nuclei. One-shot HSE06 is HSE06's energy and levels on r²SCAN+rVV10's orbitals, without self-consistency. The crystals' ionisation energies in HSE06, one-shot or self-consistent, against 9 from photoemission on oxides and GaN: 7% off on average (our mark is 10%), and 3 are too large in size; the changes between them are 71% off (mark 50%), and 24 of 27 go the right way. This missed our marks. A search with twice the effort, from another seed, found a lower form, by over 0.02 J/m², in 0 of 40 bare films that keep their phase. The largest gain was 0.00 J/m², or 0% of their mean surface energy. The records give the forms so found, but a film with no such start may have missed as much. One-shot gaps are wider than self-consistent ones by 10% in TiO2, 32% in CeO2, and within 5% of them in our other compounds that had both."], "members": [{"member": "antipolar orthorhombic (Pbca), (100)", "note": "Its cut leaves two unlike faces.", "r²SCAN+rVV10": 4.1, "one-shot HSE06": 5.33, "HSE06": 5.19}, {"member": "monoclinic (P2₁/c), (001)", "r²SCAN+rVV10": 4.18, "one-shot HSE06": 5.38, "HSE06": 5.25}, {"member": "monoclinic (P2₁/c), (010)", "r²SCAN+rVV10": 4.35, "one-shot HSE06": 5.59, "HSE06": 5.49}, {"member": "monoclinic (P2₁/c), (100)", "note": "Its cut leaves two unlike faces.", "r²SCAN+rVV10": 4.19, "one-shot HSE06": 5.4, "HSE06": 5.27}, {"member": "polar orthorhombic (Pca2₁), (001)", "note": "It has left its phase, as it was cut, and its middle fits the monoclinic (P2₁/c) crystal.", "r²SCAN+rVV10": 4.22, "one-shot HSE06": 5.43, "HSE06": 5.3}, {"member": "polar orthorhombic (Pca2₁), (010)", "note": "Its cut leaves two unlike faces.", "r²SCAN+rVV10": 4.09, "one-shot HSE06": 5.31, "HSE06": 5.17}, {"member": "polar orthorhombic (Pca2₁), (100)", "r²SCAN+rVV10": 4.29, "one-shot HSE06": 5.53, "HSE06": 5.42}, {"member": "tetragonal (P4₂/nmc), (001)", "r²SCAN+rVV10": 4.21, "one-shot HSE06": 5.48, "HSE06": 5.36}, {"member": "tetragonal (P4₂/nmc), (110)", "note": "It keeps its phase only while its symmetry is held.", "r²SCAN+rVV10": 3.95, "one-shot HSE06": 5.22, "HSE06": 5.1}], "agreement": {"margin": 0.05, "all methods": {"on_each_member's_sign": {"agree": 9, "disagree": 0}, "on_each_pair's_order": {"agree": 27, "disagree": 0, "too_close_to_tell": 9}}, "one-shot HSE06 against r²SCAN+rVV10": {"on_each_member's_sign": {"agree": 9, "disagree": 0}, "on_each_pair's_order": {"agree": 27, "disagree": 0, "too_close_to_tell": 9}, "mean_difference": 1.23, "mean_absolute_difference_as_percent_of_the_mean_size": 29.5, "mean_absolute_difference_in_changes_between_members_as_percent_of_their_mean_size": 21.9}, "HSE06 against r²SCAN+rVV10": {"on_each_member's_sign": {"agree": 9, "disagree": 0}, "on_each_pair's_order": {"agree": 29, "disagree": 0, "too_close_to_tell": 7}, "mean_difference": 1.11, "mean_absolute_difference_as_percent_of_the_mean_size": 26.5, "mean_absolute_difference_in_changes_between_members_as_percent_of_their_mean_size": 28.3}}}, {"quantity": "the crystal's ionisation energy through the film's faces, as their mean, in eV", "methods_and_checks": ["Single points, in VASP unless another code is named, on r²SCAN+rVV10 structures that the learned potential PET-MAD searched, at 0 K with static nuclei. One-shot HSE06 is HSE06's energy and levels on r²SCAN+rVV10's orbitals, without self-consistency. The crystals' ionisation energies in HSE06, one-shot or self-consistent, against 9 from photoemission on oxides and GaN: 7% off on average (our mark is 10%), and 3 are too large in size; the changes between them are 71% off (mark 50%), and 24 of 27 go the right way. This missed our marks. A search with twice the effort, from another seed, found a lower form, by over 0.02 J/m², in 0 of 40 bare films that keep their phase. The largest gain was 0.00 J/m², or 0% of their mean surface energy. The records give the forms so found, but a film with no such start may have missed as much. One-shot gaps are wider than self-consistent ones by 10% in TiO2, 32% in CeO2, and within 5% of them in our other compounds that had both."], "members": [{"member": "antipolar orthorhombic (Pbca), (100)", "note": "Its cut leaves two unlike faces.", "r²SCAN+rVV10": 7.99, "one-shot HSE06": 8.75, "HSE06": 8.74}, {"member": "monoclinic (P2₁/c), (001)", "r²SCAN+rVV10": 7.77, "one-shot HSE06": 8.5, "HSE06": 8.49}, {"member": "monoclinic (P2₁/c), (010)", "r²SCAN+rVV10": 8.27, "one-shot HSE06": 9.0, "HSE06": 9.02}, {"member": "monoclinic (P2₁/c), (100)", "note": "Its cut leaves two unlike faces.", "r²SCAN+rVV10": 7.81, "one-shot HSE06": 8.54, "HSE06": 8.54}, {"member": "polar orthorhombic (Pca2₁), (001)", "note": "It has left its phase, as it was cut, and its middle fits the monoclinic (P2₁/c) crystal."}, {"member": "polar orthorhombic (Pca2₁), (010)", "note": "Its cut leaves two unlike faces.", "r²SCAN+rVV10": 7.85, "one-shot HSE06": 8.6, "HSE06": 8.6}, {"member": "polar orthorhombic (Pca2₁), (100)", "r²SCAN+rVV10": 8.05, "one-shot HSE06": 8.81, "HSE06": 8.81}, {"member": "tetragonal (P4₂/nmc), (001)", "r²SCAN+rVV10": 8.33, "one-shot HSE06": 9.05, "HSE06": 9.07}, {"member": "tetragonal (P4₂/nmc), (110)", "note": "It keeps its phase only while its symmetry is held.", "r²SCAN+rVV10": 8.32, "one-shot HSE06": 9.04, "HSE06": 9.06}], "agreement": {"margin": 0.05, "all methods": {"on_each_member's_sign": {"agree": 8, "disagree": 0}, "on_each_pair's_order": {"agree": 23, "disagree": 0, "too_close_to_tell": 5}}, "one-shot HSE06 against r²SCAN+rVV10": {"on_each_member's_sign": {"agree": 8, "disagree": 0}, "on_each_pair's_order": {"agree": 23, "disagree": 0, "too_close_to_tell": 5}, "mean_difference": 0.737, "mean_absolute_difference_as_percent_of_the_mean_size": 9.2, "mean_absolute_difference_in_changes_between_members_as_percent_of_their_mean_size": 6.9}, "HSE06 against r²SCAN+rVV10": {"on_each_member's_sign": {"agree": 8, "disagree": 0}, "on_each_pair's_order": {"agree": 23, "disagree": 0, "too_close_to_tell": 5}, "mean_difference": 0.743, "mean_absolute_difference_as_percent_of_the_mean_size": 9.2, "mean_absolute_difference_in_changes_between_members_as_percent_of_their_mean_size": 5.4}}}, {"quantity": "the mean surface stress, in N/m", "methods_and_checks": ["Single points, in VASP unless another code is named, on r²SCAN+rVV10 structures that the learned potential PET-MAD searched, at 0 K with static nuclei. One-shot HSE06 is HSE06's energy and levels on r²SCAN+rVV10's orbitals, without self-consistency. It hasn't been checked against measurements. A search with twice the effort, from another seed, found a lower form, by over 0.02 J/m², in 0 of 40 bare films that keep their phase. The largest gain was 0.00 J/m², or 0% of their mean surface energy. The records give the forms so found, but a film with no such start may have missed as much."], "members": [{"member": "antipolar orthorhombic (Pbca), (100)", "note": "Its cut leaves two unlike faces.", "r²SCAN+rVV10": 1.72}, {"member": "monoclinic (P2₁/c), (001)", "r²SCAN+rVV10": 3.76}, {"member": "monoclinic (P2₁/c), (010)", "r²SCAN+rVV10": 3.12}, {"member": "monoclinic (P2₁/c), (100)", "note": "Its cut leaves two unlike faces.", "r²SCAN+rVV10": 1.9}, {"member": "polar orthorhombic (Pca2₁), (001)", "note": "It has left its phase, as it was cut, and its middle fits the monoclinic (P2₁/c) crystal."}, {"member": "polar orthorhombic (Pca2₁), (010)", "note": "Its cut leaves two unlike faces.", "r²SCAN+rVV10": 1.86}, {"member": "polar orthorhombic (Pca2₁), (100)", "r²SCAN+rVV10": 1.25}, {"member": "tetragonal (P4₂/nmc), (001)", "r²SCAN+rVV10": 2.14}, {"member": "tetragonal (P4₂/nmc), (110)", "note": "It keeps its phase only while its symmetry is held.", "r²SCAN+rVV10": 6.14}]}, {"quantity": "the polar shift in the film's middle, as a percentage of the crystal's", "methods_and_checks": ["Single points, in VASP unless another code is named, on r²SCAN+rVV10 structures that the learned potential PET-MAD searched, at 0 K with static nuclei. One-shot HSE06 is HSE06's energy and levels on r²SCAN+rVV10's orbitals, without self-consistency. It hasn't been checked against measurements. A search with twice the effort, from another seed, found a lower form, by over 0.02 J/m², in 0 of 40 bare films that keep their phase. The largest gain was 0.00 J/m², or 0% of their mean surface energy. The records give the forms so found, but a film with no such start may have missed as much."], "members": [{"member": "polar orthorhombic (Pca2₁), (001)", "note": "It has left its phase, as it was cut, and its middle fits the monoclinic (P2₁/c) crystal."}, {"member": "polar orthorhombic (Pca2₁), (010)", "note": "Its cut leaves two unlike faces.", "r²SCAN+rVV10": 87.0}, {"member": "polar orthorhombic (Pca2₁), (100)", "r²SCAN+rVV10": 91.0}]}]}